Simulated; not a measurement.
{"formula": "Mg2ZnS3", "space_group": "Cc", "property": "point defect", "of": {"defect": "Al on Zn's site"}, "method": {"name": "HSE06 supercell at one k-point, with the atoms held where r²SCAN left them after a search in PBEsol, and corrected for its size", "program": "VASP 6.6.1, with our DFT code for the band gap and the permittivities, and pydefect 0.10.1 for the correction"}, "notes": ["Charges from +1 to −1 were calculated, in a supercell of 48 atoms whose images lie 10.4 Å apart. There, at one mean-value k-point, away from Γ, VASP relaxed twelve defect structures with PBEsol, and then, with r²SCAN, the best at each charge that the defect held. A relaxation stops, often at its first step in the second functional, once it is predicted to gain under 4 meV more in the first or 8 meV in the second, and that gain is counted. One that runs out of steps may have up to 50 meV left. The size correction (after Kumagai and Oba) uses a static permittivity of 7.0.", "Only the nearest neighbours are listed, so longer bonds may be left out.", "The remaining notes are on the crystal's structure and ground state.", "The gap in r²SCAN is typically 20 to 30% too narrow, by our tests."], "caution": "Some of these results are doubtful; see the notes after them.", "values": {"host_band_gap_eV": 4.1, "stable_charges": [1, -1], "further_charges_may_be_stable": true, "transition_levels": [{"charges": "+1/-1", "above_valence_band_eV": 3.97, "below_conduction_band_eV": 0.13}]}, "structure": {"cell": {"a": 6.821, "b": 11.833, "c": 6.811, "beta": 109.32}, "sites": [["Mg", "4a", 0, 0.0836, 0], ["Mg", "4a", 0.001, 0.2529, 0.5003], ["Zn", "4a", 0.0017, 0.4187, 0.0016], ["S", "4a", 0.3662, 0.4156, 0.1202], ["S", "4a", 0.3795, 0.2439, 0.6211], ["S", "4a", 0.3816, 0.0777, 0.1346]], "relaxed_in": "r²SCAN", "starting_structure": "a calculated one from the Alexandria database"}, "ground_state": {"method": "r²SCAN", "program": "our DFT code", "energy_above_hull_meV_per_atom": 31, "magnetic_order": "none"}, "notes_on_the_results": {"notes": ["VASP then ran HSE06 on four of the defect's structures and on the perfect cell, with the atoms held. Those are the states that were stable in r²SCAN or might become so, and the hybrid hasn't tested any other charge. The valence-band top is the perfect cell's highest level, moved by r²SCAN's step from its k-point to the true top, and the gap of 4.1 eV is HSE06's by our DFT code.", "As the Fermi level rises through the gap, the defect's charge goes from +1 to −1. (+1/−1) lies 3.97 eV above the valence-band top and 0.13 eV below the conduction-band bottom. It takes more than one electron at once, but there the charge 0 lies 0.06 eV higher by a hydrogen-like estimate, so near that a negative U isn't shown.", "Counting from the valence-band top, the study from r²SCAN's energies, in the same gap, has (+1/0) at 3.85 eV. That study's energy at a charge of 0 isn't plain r²SCAN's, whose self-interaction tends to spread a carrier. The trapped electron's energy is taken from its orbital, as calculated in the same structure without that carrier. Not all of that study's levels are settled.", "At a charge of +1, it has 4 S at 2.27 Å, where Zn had 4 S at 2.35 Å. At a charge of −1, it has 3 S at 2.35 Å, where Zn had 4 S at 2.35 Å (of which 1 S is now 3.44 Å away), and lies 1.2 Å off the site.", "No starting structure put a second electron into the first one's distortion, so a state with two may lie lower than any here, which would deepen its level or add one.", "A charge of 0 came out stable in r²SCAN, and here its energy is only an estimate, so the level that skips it may be false.", "HSE06 often makes so wide a gap too narrow, by a few tenths of an eV or, in the widest, by over 2 eV, so levels may lie further from one edge or both than is given, and one just inside the true gap may be missed."], "on_the_method": {"known_error": "Twenty donors' levels were 0.13 eV from measured ones on average, but the eight deeper than 0.1 eV were 0.3 off and the worst 1.2."}}, "run_times": {"this_property": ["Our DFT code, r²SCAN single point (12 atoms, 36 k-points): 10 s on 4 vCPUs (Intel Xeon Platinum 8488C).", "Our DFT code, HSE06 single point with band energies (12 atoms, 3×3×3 k-mesh, bands at 2 k-points): 57 s on 16 vCPUs (AMD EPYC).", "Our DFT code, r²SCAN single point with band energies (12 atoms, 80 k-points, bands at 4 k-points): 16 s on 4 vCPUs (Intel Xeon 6975P-C).", "Our DFT code, r²SCAN DFPT Γ-point phonons, permittivity and Born charges with their ground state (12 atoms, 36 k-points, further k-points of its own for the field's response): 44 s on 16 vCPUs (AMD EPYC).", "pydefect, finite-size charge corrections, 16 runs: 2 to 4 s each on 4 vCPUs (AMD EPYC), summing to 41 s.", "Its runs, timed or not, include those on the perfect crystal, and the semilocal search for the defect's structures."]}}